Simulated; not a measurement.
{"formula": "HfAgAu2", "space_group": "Fm-3m", "property": "Bader charges", "method": {"name": "r²SCAN, with Bader's analysis of the density", "program": "our DFT code", "known_error": "In our tests on over 100 crystals, our DFT code's and VASP's mean charges of an element differed by 0.01 e in the median, and by about 0.3 e at most, in perchlorates, where our DFT code's match a calculation with all the electrons."}, "notes": ["A Bader charge is not an oxidation state: in a salt it's usually smaller, and in an alloy it also counts how the atoms share the space.", "Our own script averages the atoms' charges, and gives any maximum of the density on a bond between two like atoms of a non-metal or metalloid to those atoms.", "Electrons between the atoms, as in an electride, count as an atom's unless the density has a maximum there.", "The values leave out spin–orbit coupling."], "values": {"mean_charges_e": {"Hf": 1.91, "Ag": -0.02, "Au": -0.94}, "mean_basin_volumes_Å3": {"Hf": 13.2, "Ag": 16.4, "Au": 21.4}}, "structure": {"cell": {"a": 6.616}, "sites": [["Hf", "4a", 0, 0, 0], ["Ag", "4b", 0.5, 0.5, 0.5], ["Au", "8c", 0.25, 0.25, 0.25]], "relaxed_in": "r²SCAN", "starting_structure": "a calculated one from the Alexandria database"}, "ground_state": {"method": "r²SCAN", "program": "our DFT code", "energy_above_hull_meV_per_atom": 77, "magnetic_order": "none"}, "repeats": [{"of": "Bader's analysis", "report": ["The program critic2 divided VASP's r²SCAN density of our DFT code's structure among the atoms by Bader's method.", "Bader charges, in e, as each element's mean: Hf +1.87, Ag −0.02 and Au −0.92."]}], "run_times": {"this_property": ["Our DFT code, r²SCAN single point with Bader charges (4 atoms, 14×14×14 k-mesh): 17 s on 4 vCPUs (Intel Xeon)."]}}